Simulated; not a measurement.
{"material": "amorphous In₆₃Sn₃₇ oxide", "family": "amorphous oxide semiconductors", "design": {"base": "Sn", "second": "In", "second_percent": 63, "third": null, "third_percent": 0, "fourth": null, "fourth_percent": 0}, "nominal_atomic_percent": {"In": 23.46, "O": 62.76, "Sn": 13.78}, "method": "One cell of this glass, which learned potentials quenched from the melt and DFT then relaxed. One cell's values scatter about the glass's. Springs kept the hot anions from pairing. So fast a quench leaves more disorder than a real glass has, and the composition may really crystallise or unmix. VASP then calculated the cells in r²SCAN+rVV10 at one k-point, without spin. A cell counts as relaxed if no force is over 0.15 eV/Å. A learned potential proposes how the ions follow a strain or a field, and directions in which it slides are pinned. That can leave one cell's modulus a fifth too high. The moduli are Voigt's averages, an upper bound. Neighbours are counted within 1.32 times the cation's usual distance to its three nearest anions, and their means are over the cations. The mean bond length averages each kind of bond's median. The formation energy is from the elements' crystals and molecules, whose runs had their own cutoff and k-meshes, with no correction. The electrons' responses are plain r²SCAN's. ε∞ is from our DFT code, by perturbation theory on a 3×3×3 mesh, with the cells as VASP had relaxed them. The ions' part of κ is VASP's, with Born charges from a finite field at one k-point. The spectrum is VASP's, of independent electrons on a 3×3×3 mesh, with the empty bands raised by HSE06's shift. Tauc's line is fitted where α is 30,000 to 200,000 per cm, and no gap is given where it ends well below the cells' lowest transitions. The index is at 633 nm, from our DFT code's ε∞, with that spectrum's dispersion.", "check_against_measurements": {"summary": "Against measurements on dense films and bulk glasses of oxides and oxynitrides, this method's mean error, and its root-mean-square error in a change, were: density 1% low and 5% (45 cases); Young's modulus 18% low and 21% (29 cases); index 1% high and 3% (34 cases); dielectric constant κ 3% low and 37% (76 cases); Tauc gap 13% low and 23% (31 cases, and 1 with no value). Over amorphous materials of all sorts, they were 1% high and 2% for 50 bond lengths, and 1% high and 13% for 53 coordination numbers. No formation energy or thermal conductivity was compared. Those cases had ε∞ from VASP's finite field at one k-point, so the index and κ with our DFT code's ε∞ haven't been compared with measurements.", "properties": {"density": {"bar": "met", "least_change_taken_as_resolved": "12%"}, "Young's modulus": {"bar": "missed, with an error in a change of 21% (23% among films), against a bar of 11% and 64% for predicting no change", "least_change_taken_as_resolved": "26%"}, "refractive index": {"bar": "missed, with an error in a change of 4.1% among films, against a bar of 3.5% and 19% for predicting no change", "least_change_taken_as_resolved": "7%"}, "dielectric constant κ": {"bar": "missed, with an error in a change of 37% (45% among films), against a bar of 15% and 90% for predicting no change", "least_change_taken_as_resolved": "57%"}, "mean bond length": {"bar": "missed, with an error in a change of 2.7% among films, against a bar of 2% and 22% for predicting no change", "least_change_taken_as_resolved": "4%"}, "mean coordination number": {"bar": "missed, with an error in a change of 13% (15% among films), against a bar of 10% and 69% for predicting no change", "least_change_taken_as_resolved": "17%"}}}, "atoms_in_the_cell": {"In": 24, "O": 64, "Sn": 14}, "density_g_per_cm3": 6.903, "youngs_modulus_gpa": 129.512, "mean_coordination": 5.737, "mean_bond_length_angstrom": 2.125, "formation_energy_ev_per_atom": -1.789, "static_dielectric_constant": 15.916, "refractive_index": 2.187, "bulk_modulus_gpa": 128.614, "shear_modulus_gpa": 48.61, "electronic_dielectric_constant": 4.493, "hse06_gap_between_levels_at_gamma_ev": 2.257, "failures": [], "structure_from_the_learned_potential": {"cubic_cell_side_angstrom": 10.95, "positions_angstrom": {"In": [[0.914, 0.486, 2.467], [7.528, 8.541, 10.346], [10.713, 8.832, 8.353], [10.917, 10.228, 5.484], [0.208, 6.488, 4.104], [9.218, 5.556, 9.602], [6.823, 3.389, 2.931], [10.118, 0.249, 10.444], [4.937, 4.357, 10.443], [1.349, 5.723, 9.508], [6.677, 1.231, 10.716], [1.857, 2.84, 10.609], [9.669, 2.491, 8.454], [4.64, 1.064, 5.092], [5.758, 6.468, 2.174], [0.576, 8.407, 0.891], [2.403, 5.463, 1.677], [3.926, 3.885, 7.542], [9.36, 2.24, 4.554], [10.486, 5.167, 6.864], [1.802, 1.171, 7.469], [8.762, 9.825, 2.71], [3.984, 5.459, 4.591], [2.728, 10.729, 10.673]], "O": [[6.513, 5.357, 6.603], [10.634, 6.715, 8.473], [4.791, 0.389, 0.849], [3.058, 1.89, 3.839], [4.302, 10.044, 4.113], [5.673, 1.625, 3.272], [2.508, 7.186, 8.582], [4.574, 8.379, 6.793], [9.417, 9.669, 6.811], [3.383, 3.632, 1.006], [10.92, 2.061, 0.3], [5.028, 4.549, 3.047], [10.374, 10.304, 1.431], [6.209, 10.547, 6.172], [7.594, 5.499, 2.989], [9.481, 0.18, 4.169], [6.809, 9.407, 3.36], [4.451, 8.189, 2.284], [3.775, 5.708, 6.573], [10.666, 3.608, 5.465], [1.196, 9.886, 3.848], [2.696, 1.403, 9.365], [1.5, 7.251, 2.598], [3.614, 0.318, 6.809], [5.449, 8.706, 10.891], [0.317, 2.409, 3.089], [7.707, 3.634, 5.008], [6.542, 9.026, 8.36], [0.059, 4.159, 8.776], [8.605, 4.208, 7.888], [10.907, 0.881, 8.458], [0.869, 4.578, 0.49], [0.789, 1.165, 5.613], [0.74, 9.686, 10.072], [2.147, 4.723, 3.761], [8.85, 4.691, 0.496], [5.715, 6.847, 4.291], [3.127, 7.513, 4.708], [10.341, 5.178, 2.686], [7.223, 7.827, 6.021], [9.697, 7.905, 2.995], [6.23, 0.533, 8.756], [5.926, 2.911, 0.81], [3.596, 9.476, 9.282], [7.362, 7.424, 1.2], [2.985, 4.304, 9.402], [8.245, 1.623, 6.96], [4.4, 6.031, 0.655], [7.781, 6.877, 9.065], [8.682, 2.581, 2.514], [9.929, 7.262, 0.152], [5.722, 3.51, 8.681], [1.233, 9.08, 6.816], [5.089, 6.339, 9.106], [1.08, 6.271, 5.974], [8.909, 9.8, 9.339], [9.438, 6.246, 5.397], [7.432, 10.362, 0.897], [2.12, 7.04, 0.088], [5.203, 2.832, 6.117], [2.299, 3.073, 6.591], [2.372, 1.3, 1.209], [2.244, 9.651, 1.468], [8.555, 1.647, 10.018]], "Sn": [[7.835, 10.614, 7.616], [10.224, 3.497, 1.528], [2.583, 7.475, 6.644], [3.9, 7.578, 10.143], [5.642, 9.714, 1.709], [1.513, 2.952, 4.72], [5.725, 8.83, 5.016], [6.3, 7.066, 7.706], [4.863, 10.191, 7.904], [9.015, 6.415, 1.755], [4.125, 2.084, 2.034], [6.953, 3.337, 6.972], [7.551, 5.983, 4.982], [2.789, 8.821, 3.259]]}}, "structure_relaxed_by_dft": {"cubic_cell_side_angstrom": 10.939, "positions_angstrom": {"In": [[0.892, 0.495, 2.492], [7.537, 8.535, 10.33], [10.721, 8.821, 8.346], [10.907, 10.205, 5.47], [0.205, 6.512, 4.1], [9.198, 5.529, 9.596], [6.806, 3.387, 2.906], [10.102, 0.246, 10.435], [4.928, 4.359, 10.441], [1.341, 5.726, 9.507], [6.672, 1.264, 10.673], [1.83, 2.838, 10.584], [9.684, 2.481, 8.392], [4.641, 1.057, 5.085], [5.748, 6.472, 2.177], [0.582, 8.402, 0.896], [2.402, 5.443, 1.693], [3.916, 3.875, 7.549], [9.326, 2.236, 4.57], [10.481, 5.169, 6.859], [1.811, 1.139, 7.454], [8.753, 9.821, 2.705], [3.978, 5.435, 4.61], [2.71, 10.72, 10.653]], "O": [[6.498, 5.348, 6.612], [10.606, 6.706, 8.468], [4.785, 0.408, 0.841], [3.049, 1.885, 3.838], [4.28, 10.029, 4.145], [5.664, 1.618, 3.262], [2.49, 7.192, 8.578], [4.58, 8.37, 6.788], [9.412, 9.642, 6.785], [3.377, 3.615, 0.995], [10.885, 2.056, 0.304], [5.002, 4.543, 3.043], [10.366, 10.29, 1.431], [6.223, 10.539, 6.152], [7.577, 5.493, 2.976], [9.479, 0.186, 4.157], [6.802, 9.427, 3.352], [4.468, 8.202, 2.285], [3.758, 5.702, 6.587], [10.645, 3.556, 5.528], [1.173, 9.84, 3.826], [2.704, 1.412, 9.347], [1.511, 7.238, 2.597], [3.624, 0.32, 6.804], [5.452, 8.696, 10.87], [0.31, 2.426, 3.098], [7.677, 3.65, 5.002], [6.556, 9.022, 8.352], [0.068, 4.142, 8.78], [8.594, 4.204, 7.874], [10.907, 0.857, 8.433], [0.859, 4.574, 0.506], [0.829, 1.131, 5.581], [0.749, 9.68, 10.064], [2.132, 4.709, 3.775], [8.832, 4.683, 0.506], [5.707, 6.842, 4.293], [3.126, 7.492, 4.7], [10.33, 5.182, 2.697], [7.235, 7.811, 6.012], [9.68, 7.902, 3.006], [6.233, 0.547, 8.724], [5.948, 2.935, 0.803], [3.602, 9.474, 9.268], [7.358, 7.444, 1.21], [2.978, 4.31, 9.401], [8.247, 1.619, 6.905], [4.394, 6.032, 0.662], [7.758, 6.85, 9.075], [8.671, 2.579, 2.526], [9.919, 7.257, 0.153], [5.724, 3.484, 8.688], [1.258, 9.105, 6.82], [5.077, 6.341, 9.096], [1.061, 6.309, 5.976], [8.917, 9.784, 9.319], [9.424, 6.205, 5.377], [7.441, 10.379, 0.873], [2.114, 7.035, 0.094], [5.187, 2.83, 6.108], [2.29, 3.061, 6.6], [2.34, 1.293, 1.211], [2.27, 9.628, 1.458], [8.55, 1.631, 9.937]], "Sn": [[7.844, 10.603, 7.597], [10.215, 3.498, 1.544], [2.589, 7.485, 6.64], [3.89, 7.578, 10.137], [5.653, 9.722, 1.68], [1.506, 2.944, 4.734], [5.735, 8.825, 5.006], [6.296, 7.063, 7.701], [4.872, 10.181, 7.894], [9.002, 6.412, 1.758], [4.098, 2.074, 2.039], [6.937, 3.328, 6.97], [7.533, 5.952, 4.981], [2.797, 8.811, 3.257]]}}, "run_times": ["r²SCAN response to a field in our DFT code, 4 runs (102 atoms): 29 to 33 s each on one H100."]}